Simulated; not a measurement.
{"formula": "ScHfAg", "space_group": "C2/m", "property": "orbital make-up of the electronic states", "method": {"name": "r²SCAN, with Löwdin's projections of the states", "program": "our DFT code", "known_error": "In our tests on 61 crystals, our DFT code and VASP agreed within 0.05 eV on a centre and 1 point on a share nine times in ten, but another choice of orbitals often changes a share by 10 to 60% of itself, and typically moves a centre by 0.1 eV, or by 0.3 for an early metal's d and 0.7 for a metal's p."}, "notes": ["Our DFT code projects the states on free atoms' orbitals, made orthogonal by Löwdin's method, and our own script averages over energy, so counts and shares are approximate.", "A shell's centre is the mean energy of the middle 80% of its filled states, over all its element's atoms, and its marks are the means around their 10% and 90% points. Its count includes its share of the bonds, so a formally empty shell has one too.", "Energies are from the Fermi level, and states are counted down to −12 eV, or −17 for Sc 3d and Hf 5d. A shell may have gaps between its marks, so its centre is a mean and needn't be a level. Weight in a distant band can pull a mark far out, and the centre too.", "Densities of states are of both spins, and are converged to about 5%, except beside narrow peaks and in dips. Those at the Fermi level are averaged over about 0.1 eV, so beside a steep edge they take in its tail.", "The rest of the states lies in shells that aren't named, such as most elements' outer s, or in no orbital, as between the atoms. Most metals' empty p shells aren't projected on, so their neighbours' counts and shares take in part of that weight.", "The d shell of Sc is wide enough to take in part of the neighbours' states, so its weight in the filled states and at the Fermi level can be too high.", "These states are calculated without spin–orbit coupling, which would split Hf 5d."], "values": {"filled_shells": {"Sc 3d": {"electrons_per_atom": 1.8, "centre_eV": -1.31, "lower_mark_eV": -4.4, "upper_mark_eV": -0.2}, "Hf 5d": {"electrons_per_atom": 3.2, "centre_eV": -1.28, "lower_mark_eV": -3.2, "upper_mark_eV": -0.3}, "Ag 4d": {"electrons_per_atom": 9.8, "centre_eV": -5.15, "lower_mark_eV": -5.8, "upper_mark_eV": -4.3}}, "states_at_the_fermi_level_per_eV_per_atom": 0.72, "mean_states_per_eV_per_atom_in_ranges_from_the_fermi_level": {"−1.5 to 0 eV": 0.89, "−0.3 to 0 eV": 0.89, "0 to 0.3 eV": 0.51, "0 to 1.5 eV": 0.86}, "shares_at_the_fermi_level_percent": {"Sc 3d": 35, "Hf 5d": 33, "Ag 4d": 2, "the rest": 31}, "states_at_the_fermi_level_per_eV_per_atom_of_its_element": {"Sc 3d": 0.75, "Hf 5d": 0.71, "Ag 4d": 0.033}}, "structure": {"cell": {"a": 10.159, "b": 3.183, "c": 8.451, "beta": 114.08}, "sites": [["Sc", "4i", 0.0022, 0, 0.2158], ["Hf", "4i", 0.3451, 0, 0.4371], ["Ag", "4i", 0.3145, 0, 0.9025]], "relaxed_in": "r²SCAN", "starting_structure": "a calculated one from the Alexandria database"}, "ground_state": {"method": "r²SCAN", "program": "our DFT code", "energy_above_hull_meV_per_atom": 74, "magnetic_order": "none"}, "notes_on_the_results": {"notes": ["Within 1.5 eV of the Fermi level the density of states, per eV and atom and averaged over about 0.1 eV, is highest (1.28) at the upper end of that range. Within 1.5 eV of the Fermi level it is lowest (0.47) at +0.20 eV."]}, "run_times": {"this_property": ["Our DFT code, r²SCAN single point with density of states (6 atoms, 12×12×12 k-mesh, 22×22×22 k-mesh for the density of states): 2.8 min on 16 vCPUs (Intel Xeon)."]}}